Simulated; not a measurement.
{"formula": "Na3LaPu2Te6", "space_group": "C2/m", "property": "refractive index and optical absorption", "method": {"name": "r²SCAN+rVV10 by independent particles, moved to HSE06's gap, without excitons, local fields, phonons or spin–orbit coupling", "program": "dft", "known_error": "We have no test on magnets, and in our tests on 54 other crystals with direct gaps over 1.2 eV, it missed the refractive index measured below the gap by 3% on average."}, "notes": ["Spin–orbit coupling, which is left out, splits a partly filled f shell, and may change the gap and this spectrum markedly.", "The onsets share the error of HSE06's gap. We have no test on such magnets, and in our tests on four magnetic dioxides of actinides HSE06 missed the measured gap by 0.3 eV on average.", "The remaining notes are on the crystal's structure and ground state.", "A partly filled 5f shell has several states in r²SCAN, and a calculation can end in one that is up to 0.1 eV per atom above the lowest, with another gap and another ranking of the magnetic orders.", "r²SCAN+rVV10 can choose the wrong magnetic order, or give one to a crystal that really has none."], "caution": "Some of these results are doubtful; see the notes after them.", "structure": {"cell": {"a": 7.915, "b": 13.608, "c": 7.808, "beta": 109.57}, "sites": [["Na", "2a", 0, 0, 0], ["Na", "4g", 0, 0.3349, 0], ["La", "2d", 0, 0.5, 0.5], ["Pu", "4h", 0, 0.1669, 0.5], ["Te", "4i", 0.2409, 0, 0.7415], ["Te", "8j", 0.2496, 0.3302, 0.7416]], "relaxed_in": "r²SCAN+rVV10", "starting_structure": "a calculated one from the Alexandria database"}, "values": {"refractive_index_at_long_wavelengths": 2.5, "electronic_permittivity": 6.27, "refractive_index_at_589_nm": 2.86, "refractive_index_at_589_nm_by_polarisation": {"nearly perpendicular to the ab plane": 2.58, "at 5° from a": 2.96, "along b": 3.01}, "birefringence_at_long_wavelengths": 0.209, "birefringence_at_589_nm": 0.428, "abbe_number": null, "onset_of_direct_absorption_at_1_per_μm_eV": 2.13, "onset_above_band_gap_eV": 0.69, "onset_of_direct_absorption_at_10_per_μm_eV": 3.08, "direct_absorption_at_589_nm_per_μm": 0.44, "efficiency_of_an_ideal_solar_cell_0.5_μm_thick_by_direct_absorption_percent": 12.6}, "ground_state": {"method": "r²SCAN+rVV10", "program": "dft", "energy_above_hull_meV_per_atom": 0, "magnetic_order": "ferromagnetic", "kind_of_order_is_decided_in_this_method": false}, "notes_on_the_results": {"notes": ["Every transition is moved up by 1.27 eV, which makes the least direct gap 1.66 eV, as in HSE06. The band gap in HSE06 is 1.44 eV, and without phonons nothing is absorbed between the two.", "The transition across r²SCAN+rVV10's least direct gap, at Γ, is forbidden or nearly so: its Kane energy 2|p|²/m is under 0.01 eV. The first transition at that point whose mean Kane energy is 1 eV or more lies 1.70 eV higher.", "Direct absorption that is under 1 per μm, but can still matter in a thick piece, begins at the least direct gap of 1.66 eV.", "The polarisations' onsets lie close together: their spread, from where one reaches 1 per μm to where all do, is 0.03 eV.", "Up to 9 eV, the mean ε₂, smoothed by 0.1 eV, has peaks of 5.1 at 3.5 eV, 7.8 at 4.4 eV and 9.4 at 6.9 eV.", "Light of 589 nm lies above the direct gap, so the index there is the real part of a complex one, which we haven't tested and which can change fast with the wavelength. The mean index rises by 0.1361 from 656 to 486 nm, for an Abbe number of 13.7, which doesn't count, since the crystal absorbs at or near those wavelengths.", "Sunlight (AM1.5G) offers 31.3 mA/cm² above the band gap of 1.44 eV, of which a film 500 nm thick on a mirror, with no reflection at its front, absorbs 12.3 by direct transitions. With only the radiative loss of a perfect absorber with that gap, a film's efficiency would be 12.6%. That is as uncertain as the absorption near the edge.", "The shift exceeds the gap that it corrects, so the strength of the absorption near the edge is uncertain. Where that absorption is strong, the index is uncertain too, even at long wavelengths. In a magnet one shift for all transitions is crude, and those within an ion's own shell, which colour many such crystals, are missing. With Pu, spin–orbit coupling could lower the edge by anything from almost nothing to about 1.2 eV, and no value from this spectrum is corrected for that. If p, d or f levels of Pu and Te form a band edge, spin–orbit coupling mixes them, which can brighten a weak or forbidden transition, though not one that parity forbids. r²SCAN+rVV10 misplaces the f levels of La and Pu, so the transitions from or to them are unreliable.", "The remaining notes are on the crystal's structure and ground state.", "The ground state's moments on plutonium are the spins alone, without the orbital moments that spin–orbit coupling brings. The real moments on plutonium, and their order, may be quite different, or they may vanish.", "The magnetic order is undecided, since the lowest states are too close to rank with confidence.", "The gap depends on the order: in r²SCAN+rVV10 and on the same k-points, another state, with opposed spins and no net moment, has a gap that is 0.08 eV wider.", "In r²SCAN+rVV10, a gap as narrow as this crystal's is often half the real one, or less."]}, "run_times": {"this_property": ["HSE06 single point with band energies, 2 runs (12 atoms, 3×3×3 k-mesh, bands at 5 k-points, spin-polarised): 9.4 to 18 min each on 16 vCPUs (Intel Xeon).", "PBEsol+U single point, 2 runs (12 atoms, 8 k-points, spin-polarised): 12 to 43 s each on 4 vCPUs (Intel Xeon).", "PBEsol+U search for the lowest filling of the orbitals (12 atoms, 8 k-points, spin-polarised, light settings): 1.9 min on 4 vCPUs (Intel Xeon).", "r²SCAN+rVV10 single point with independent-particle optics, 2 runs (12 atoms, 96 k-points, spin-polarised): 99 s (1 k-point for the optics, 53 empty bands) and 27 min (105 empty bands, k·p interpolation between the k-points) on 16 vCPUs (Intel Xeon).", "Together these used 15 vCPU-hours."]}}